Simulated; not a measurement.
{"formula": "BaMgF4", "space_group": "Cmc2_1", "property": "point defect", "of": {"defect": "F vacancy", "site": ["F", "4a", 0, 0.4753, 0.3462]}, "method": {"name": "HSE06 supercell at one k-point, with the atoms held where r²SCAN left them after a search in PBEsol, and corrected for its size", "program": "VASP 6.6.1, with our DFT code for the band gap and the permittivities, and pydefect 0.10.1 for the correction", "known_error": "Seven anion vacancies' levels were 0.5 eV from measured ones on average."}, "notes": ["The remaining notes are on the crystal's structure and ground state.", "The gap of a halide in r²SCAN is typically 25 to 35% too narrow, by our tests."], "caution": "Some of these results are doubtful; see the notes after them.", "structure": {"cell": {"a": 4.124, "b": 14.477, "c": 5.819}, "sites": [["Ba", "4a", 0, 0.148, 0], ["Mg", "4a", 0, 0.4141, 0.0366], ["F", "4a", 0, 0.079, 0.5453], ["F", "4a", 0, 0.3039, 0.2337], ["F", "4a", 0, 0.333, 0.772], ["F", "4a", 0, 0.4753, 0.3462]], "relaxed_in": "r²SCAN", "starting_structure": "a measured one from the Crystallography Open Database"}, "values": {"host_band_gap_eV": 9.31, "stable_charges": [1, 0, -1], "transition_levels": [{"charges": "+1/0", "above_valence_band_eV": 7.72, "below_conduction_band_eV": 1.6}, {"charges": "0/-1", "above_valence_band_eV": 7.84, "below_conduction_band_eV": 1.48}]}, "ground_state": {"method": "r²SCAN", "program": "our DFT code", "energy_above_hull_meV_per_atom": 4, "magnetic_order": "none"}, "notes_on_the_results": {"notes": ["Charges from +1 to −1 were calculated, in a supercell of 48 atoms whose images lie 9.5 Å apart. There, at one mean-value k-point, away from Γ, VASP relaxed ten defect structures with PBEsol, and then, with r²SCAN, the best at each charge that the defect held. A relaxation stops, often at its first step in the second functional, once it is predicted to gain under 4 meV more in the first or 8 meV in the second, and that gain is counted. One that runs out of steps may have up to 50 meV left. The size correction (after Kumagai and Oba) uses a static permittivity of 8.0 to 15.4 by axis. Of three sites it is on the one that is lowest at a charge of +1, by 0.33 and 0.46 eV in PBEsol. Its other charges were started only there, and on another site its levels may differ. Of the four sites that F has, only three were calculated.", "VASP then ran HSE06 on three of the defect's structures and on the perfect cell, with the atoms held. Those are the states that were stable in r²SCAN or might become so, and the hybrid hasn't tested any other charge. The valence-band top is the perfect cell's highest level, moved by r²SCAN's step from its k-point to the true top, and the gap of 9.3 eV is HSE06's by our DFT code.", "As the Fermi level rises through the gap, the defect's charge goes from +1 to 0, then −1. (+1/0) lies 7.72 eV above the valence-band top and 1.60 eV below the conduction-band bottom. (0/−1) lies 7.84 eV above the valence-band top and 1.48 eV below the conduction-band bottom.", "Counting from the valence-band top, the study from r²SCAN's energies, in the same gap, has (+1/0) at 7.64 eV; (0/−1) at 7.95 eV.", "At a charge of +1, one F atom nearby moves 2.0 Å, to lie between two empty sites, and then has 2 Mg at 1.94 to 2.03 Å and 1 Ba at 2.80 Å, while one other F atom moves 1.4 Å towards the site. At a charge of 0, with one unpaired electron and 64% of the atoms' spin on two Ba and one Mg, one F atom nearby moves 2.9 Å, into the empty site (so that the vacancy is then on that atom's site), and then has 2 Mg at 1.94 to 2.02 Å and 2 Ba at 2.84 Å. At a charge of −1, its 2 nearest Mg (at first 1.95 to 2.01 Å away) move about 0.15 Å inwards.", "At a charge of 0 the vacancy has moved from the site that is named to a neighbouring one, which may be of another kind. Only the nearest neighbours are listed, so longer bonds may be left out.", "The charge 0 is stable by only 0.06 eV, which is within this method's error, so it may not be stable at all. HSE06 often makes so wide a gap too narrow, by a few tenths of an eV or, in the widest, by over 2 eV, so levels may lie further from one edge or both than is given, and one just inside the true gap may be missed."]}, "run_times": {"this_property": ["Our DFT code, r²SCAN single point (12 atoms, 48 k-points): 9 s on 4 vCPUs (AMD EPYC).", "Our DFT code, HSE06 single point with band energies (12 atoms, 36 k-points, bands at 3 k-points): 46 s on 16 vCPUs (AMD EPYC).", "Our DFT code, r²SCAN single point with band energies (12 atoms, 135 k-points, bands at 4 k-points): 18 s on 4 vCPUs (AMD EPYC).", "Our DFT code, r²SCAN DFPT Γ-point phonons, permittivity and Born charges with their ground state (12 atoms, 48 k-points, further k-points of its own for the field's response): 18 s on 16 vCPUs (AMD EPYC).", "pydefect, finite-size charge corrections, 11 runs: 2 s each on 4 vCPUs, summing to 22 s.", "Its runs, timed or not, include those on the perfect crystal, and the semilocal search for the defect's structures."]}}